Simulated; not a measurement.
{"formula": "Cs2TaAt6", "space_group": "I4/mmm", "property": "refractive index and optical absorption", "method": {"name": "r²SCAN+rVV10 by independent particles, moved to HSE06's gap, without excitons, local fields, phonons or spin–orbit coupling", "program": "dft", "known_error": "In our test on PbTe, whose gap spin–orbit coupling nearly closes, this method falsely made it a solar cell of 28% efficiency."}, "notes": ["Spin–orbit coupling, which is left out, may change the gap and this spectrum.", "The onsets share the error of HSE06's gap. In our one test on a magnet of a 4d or 5d metal HSE06's gap was about 2 eV wider than the measured one, and in 44 magnetic insulators of 3d metals it missed by 0.7 eV on average.", "The remaining notes are on the crystal's structure and ground state.", "Nearly all the compounds of At from which the hull is built are copies of like elements' compounds, so a missing competing phase is likelier than usual.", "Spin–orbit coupling, left out unless a result names it, is strong in At. In our r²SCAN tests it raised four astatides' formation energies by 0.2 eV per At atom, lowered KAtF₄'s by as much, and narrowed the astatides' gaps by up to 0.9 eV.", "The ground state's band edges weren't searched for again with spin–orbit coupling, so its gap with that may be too wide. The ground state's two gaps alone don't show whether spin–orbit coupling has inverted the bands.", "The magnetic orders were compared without spin–orbit coupling, which is strong on Ta, and can change which is lowest.", "r²SCAN+rVV10 can choose the wrong magnetic order, or give one to a crystal that really has none."], "caution": "Some of these results are doubtful; see the notes after them.", "values": {"refractive_index_at_long_wavelengths": 2.33, "electronic_permittivity": 5.45, "refractive_index_at_589_nm": 2.82, "refractive_index_at_589_nm_by_polarisation": {"across c": 2.66, "along c": 3.13}, "birefringence_at_long_wavelengths": 0.148, "birefringence_at_589_nm": 0.47, "abbe_number": null, "onset_of_direct_absorption_at_1_per_μm_eV": 2.11, "onset_above_band_gap_eV": 1.15, "onset_of_direct_absorption_at_10_per_μm_eV": 2.36, "direct_absorption_at_589_nm_per_μm": 0.98, "efficiency_of_an_ideal_solar_cell_0.5_μm_thick_by_direct_absorption_percent": 9.6}, "structure": {"cell": {"a": 8.497, "c": 11.3}, "sites": [["Cs", "4d", 0, 0.5, 0.25], ["Ta", "2a", 0, 0, 0], ["At", "4e", 0, 0, 0.2532], ["At", "8h", 0.2425, 0.2425, 0]], "relaxed_in": "r²SCAN+rVV10", "starting_structure": "a guess, made by putting other elements into another crystal's structure, with its cell estimated from like compounds, by learned potentials and a fit to DFT's volumes"}, "ground_state": {"method": "r²SCAN+rVV10", "program": "dft", "energy_above_hull_meV_per_atom": 0, "magnetic_order": "antiferromagnetic", "kind_of_order_is_decided_in_this_method": false}, "notes_on_the_results": {"notes": ["Spin–orbit coupling takes much of r²SCAN+rVV10's gap, so this spectrum, which lacks it, may be far from the real one.", "Every transition is moved up by 0.74 eV, which makes the least direct gap 0.95 eV, as in HSE06. That is also its band gap.", "The transition across r²SCAN+rVV10's least direct gap is forbidden or nearly so: its Kane energy 2|p|²/m is under 0.01 eV. The first transition at that point whose mean Kane energy is 1 eV or more lies 1.51 eV higher.", "Direct absorption that is under 1 per μm, but can still matter in a thick piece, begins at the least direct gap of 0.95 eV.", "Some polarisation reaches 1 per μm at 2.05 eV, and at 2.22 eV all of them do, a spread of 0.17 eV. By axis, it is first reached at 2.22 eV across c and 2.05 eV along c.", "Up to 8 eV, the mean ε₂, smoothed by 0.1 eV, has peaks of 6.4 at 2.5 eV, 3.9 at 5.0 eV and 8.3 at 6.8 eV.", "Light of 589 nm lies above the direct gap, so the index there is the real part of a complex one, which we haven't tested and which can change fast with the wavelength. The mean index doesn't rise from 656 nm to 486, where it is 2.62 and 2.49, so it has no Abbe number.", "Sunlight (AM1.5G) offers 50.7 mA/cm² above the band gap of 0.95 eV, of which a film 500 nm thick on a mirror, with no reflection at its front, absorbs 16.4. With only the radiative loss of a perfect absorber with that gap, a film's efficiency would be 9.6%. That is as uncertain as the absorption near the edge.", "The shift exceeds the gap that it corrects, so the strength of the absorption near the edge is uncertain. Where that absorption is strong, the index is uncertain too, even at long wavelengths. In a magnet one shift for all transitions is crude, and those within an ion's own shell, which colour many such crystals, are missing. With At, spin–orbit coupling could lower the edge by anything from almost nothing to about 1.2 eV, and no value from this spectrum is corrected for that. If p, d or f levels of At form a band edge, spin–orbit coupling mixes them, which can brighten a weak or forbidden transition, though not one that parity forbids, and can shrink the spread between polarisations.", "The remaining notes are on the crystal's structure and ground state.", "The crystal's relaxation began in space group Fm-3m with 9 atoms in the primitive cell, and didn't keep that symmetry.", "The magnetic order is undecided, since the lowest states are too close to rank with confidence.", "Calculated moments can open a gap as narrow as this crystal's in one that is really a metal, as r²SCAN's do in TaSe₂, though a real gap may also be wider."]}, "run_times": {"this_property": ["HSE06 single point with band energies, 2 runs (18 atoms, 8 k-points, spin-polarised): 1.7 min (bands at 3 k-points) and 1.9 min (bands at 4 k-points) on 32 vCPUs (Intel Xeon).", "HSE06 single point (18 atoms, 8 k-points, spin-polarised): 43 s on 32 vCPUs (Intel Xeon).", "r²SCAN+rVV10 single point with independent-particle optics, 2 runs (18 atoms, 54 k-points, spin-polarised): 96 s (1 k-point for the optics, 36 empty bands) and 59 min (143 empty bands, k·p interpolation between the k-points) on 16 vCPUs (Intel Xeon).", "Together these used 19 vCPU-hours."]}}